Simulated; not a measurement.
{"formula": "Ca4SeS3", "space_group": "P4/mmm", "property": "Seebeck coefficient against doping and temperature", "of": {"carriers": "holes"}, "method": {"name": "Boltzmann equation at a constant relaxation time, on r²SCAN's bands with spin–orbit coupling", "program": "The DFT code and BoltzTraP2 26.3.1", "known_error": "In our only tests with gaps over 1 eV in r²SCAN, on three oxides and TiCoSb, whose gaps reach 2.2 eV, it fell short of all 14 measured coefficients, typically by a third. Our checks add no k-points between the lines that a note describes, so a value can occasionally be off by several times what they show, above all where many bands cross near an edge, as in a supercell."}, "notes": ["Each mass is that of one parabolic band with as many holes and the same conductivity or Seebeck coefficient.", "The values without an axis are for grains of all orientations side by side.", "While one sign of carrier conducts, the coefficient depends on how the relaxation time changes with energy, and not on its length. The second set of values has scattering in proportion to the density of states, which in doped crystals missed measurements by more, nearly always falling short, and sometimes had the wrong sign.", "Doping only moves the Fermi level in the static crystal's bands, which is crude at 10²¹ per cm³. Phonon drag and polarons are left out, and whether the crystal can be so doped or so heated isn't calculated.", "The remaining notes are on the crystal's structure and ground state.", "The gap in r²SCAN is typically 20 to 30% too narrow, by our tests."], "caution": "Some of these results are doubtful; see the notes after them.", "values": {"net_doping_per_cm3": [1e+18, 1e+19, 1e+20, 1e+21], "seebeck_coefficient_microvolt_per_K": {"300 K": [475, 284, 130, 42], "600 K": [592, 395, 210, 81], "900 K": [658, 460, 269, 117]}, "seebeck_coefficient_with_scattering_by_density_of_states_microvolt_per_K": {"300 K": [389, 200, 70, 15], "600 K": [506, 311, 138, 32], "900 K": [574, 377, 191, 52]}, "seebeck_coefficient_by_axis_microvolt_per_K": {"a": {"300 K": [471, 281, 129, 41], "600 K": [589, 393, 209, 80], "900 K": [656, 459, 268, 116]}, "c": {"300 K": [496, 304, 136, 46], "600 K": [602, 405, 217, 84], "900 K": [666, 468, 276, 119]}}, "conductivity_over_relaxation_time_1e18_per_ohm_m_s": {"300 K": [0.037, 0.37, 3.2, 23], "600 K": [0.031, 0.31, 2.9, 22], "900 K": [0.027, 0.27, 2.6, 21]}, "conductivity_over_relaxation_time_by_axis_1e18_per_ohm_m_s": {"a": {"300 K": [0.048, 0.47, 4.0, 28], "600 K": [0.039, 0.38, 3.6, 27], "900 K": [0.033, 0.33, 3.2, 26]}, "c": {"300 K": [0.016, 0.16, 1.6, 12], "600 K": [0.015, 0.15, 1.5, 12], "900 K": [0.014, 0.14, 1.3, 12]}}, "fermi_level_below_the_valence_band_top_eV": {"300 K": [-0.07, -0.01, 0.08, 0.28], "600 K": [-0.22, -0.1, 0.04, 0.27], "900 K": [-0.39, -0.21, -0.02, 0.25]}, "conductivity_mass_in_electron_masses": {"300 K": [0.75, 0.77, 0.87, 1.2], "600 K": [0.92, 0.92, 0.98, 1.3], "900 K": [1.1, 1.1, 1.1, 1.3]}, "seebeck_mass_in_electron_masses": {"300 K": [0.87, 0.9, 1.1, 1.4], "600 K": [1.1, 1.1, 1.1, 1.4], "900 K": [1.2, 1.2, 1.2, 1.4]}, "highest_power_factor_over_relaxation_time_1e10_W_per_m_K2_s": {"300 K": 5.5, "600 K": 15, "900 K": 29}, "doping_at_that_power_factor_per_cm3": {"300 K": 1e+20, "600 K": 3e+20, "900 K": 1e+21}, "seebeck_coefficient_at_that_power_factor_microvolt_per_K": {"300 K": 123, "600 K": 131, "900 K": 117}, "gap_of_these_bands_eV": 2.59}, "structure": {"cell": {"a": 4.073, "c": 11.509}, "sites": [["Ca", "1a", 0, 0, 0], ["Ca", "1b", 0, 0, 0.5], ["Ca", "2h", 0.5, 0.5, 0.2552], ["Se", "1c", 0.5, 0.5, 0], ["S", "1d", 0.5, 0.5, 0.5], ["S", "2g", 0, 0, 0.2524]], "relaxed_in": "r²SCAN", "starting_structure": "a calculated one from the Open Quantum Materials Database"}, "ground_state": {"method": "r²SCAN", "program": "dft", "energy_above_hull_meV_per_atom": 10, "magnetic_order": "none"}, "notes_on_the_results": {"notes": ["The bands have a gap of 2.59 eV, against a gap of 2.67 eV without spin–orbit coupling.", "Within 0.3 eV of their top, the valence bands have maxima at Γ (one valley), at Γ (one valley, 0.06 eV lower) and at Γ (one valley, 0.24 eV lower).", "The sums count the calculated bands' states within 1.2 eV of the band edges, with BoltzTraP2's limit on the Fermi function's argument (fd._FD_XMAX) set to 60. For the second set, our script finds the mean squared velocity at each energy in bins of 0.005 meV, on up to eight randomly shifted k-meshes.", "BoltzTraP2 interpolated the bands from 604 k-points that symmetry leaves distinct, and misses further points near the edges by about 1 meV. The crystal's lattice planes lie up to 11.5 Å apart, so each k-point near a band edge was put on a line of 16 across the zone, at right angles to those planes. As a check, the sums were repeated with lines of half as many, and with a Fourier series that is smoother from one line to the next, each time with other random shifts. That changes the given tables of Seebeck coefficients and conductivities by 1% or less, with a coefficient's size taken as at least 86 μV/K and at most 500.", "The highest power factor is sought among the dopings of 10¹⁷ to 10²¹ per cm³ that give the coefficient the carriers' own sign, and leave the Fermi level within 0.5 eV of the gap. At 900 K it is still rising at one of those limits."]}, "run_times": {"this_property": ["r²SCAN+SOC single point with band energies, 3 runs (8 atoms, 50 k-points): from 17 s (bands at 86 k-points) to 21 s (bands at 81 k-points) on 16 vCPUs (Intel Xeon), summing to 58 s.", "r²SCAN+SOC single point with band energies, 2 runs (8 atoms, 50 k-points): 3.2 min (bands at 221 k-points) and 4.0 min (bands at 220 k-points) on 4 vCPUs (Intel Xeon).", "BoltzTraP2, band interpolation and Boltzmann transport, 3 runs (8 atoms, 14 bands): from 29 s (323 irreducible k-points) to 31 s (604 irreducible k-points) on 4 vCPUs (AMD EPYC), summing to 89 s.", "BoltzTraP2, band interpolation and search for valleys (8 atoms, 14 bands, 169 irreducible k-points): 3 s on 4 vCPUs (AMD EPYC).", "Together these used 51 vCPU-minutes."]}}